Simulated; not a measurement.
{"formula": "LaIr2B2N", "space_group": "I4/mmm", "property": "electric field gradients and quadrupole couplings", "method": {"name": "r²SCAN", "program": "dft", "known_error": "These runs use's own PAW data, which differ from the ground state's."}, "notes": ["The gradients are for atoms at rest. Vzz is the tensor's principal value of largest size. A coupling is the size of eQVzz/h, for the isotope's tabulated quadrupole moment Q (Stone, IAEA, INDC(NDS)-0833, 2021).", "Spin–orbit coupling is left out, which can move the gradients at and beside Ir. In our tests it moved some heavy elements' by next to nothing, and Bi's in Bi₂Se₃ by over half."], "caution": "Some of these results are doubtful; see the notes after them.", "values": {"sites": {"La": {"Vzz_1e21_V_per_m2": -9.41, "asymmetry": 0.0, "isotope": "139La", "quadrupole_coupling_size_MHz": 46.9, "highest_NQR_line_MHz": 10.0}, "Ir": {"Vzz_1e21_V_per_m2": 53.2, "asymmetry": 0.0, "Vzz_axis": "along c", "isotope": "191Ir", "quadrupole_coupling_size_MHz": 1049, "highest_NQR_line_MHz": 524}, "B": {"Vzz_1e21_V_per_m2": -0.64, "asymmetry": 0.0, "isotope": "11B", "quadrupole_coupling_size_MHz": 0.632, "highest_NQR_line_MHz": 0.316}, "N": {"Vzz_1e21_V_per_m2": 1.36, "asymmetry": 0.0, "isotope": "14N", "quadrupole_coupling_size_MHz": 0.671, "highest_NQR_line_MHz": 0.503}}}, "structure": {"cell": {"a": 3.898, "c": 10.108}, "sites": [["La", "2a", 0, 0, 0], ["Ir", "4d", 0, 0.5, 0.25], ["B", "4e", 0, 0, 0.3537], ["N", "2b", 0, 0, 0.5]], "relaxed_in": "r²SCAN", "starting_structure": "a calculated one, made by putting other elements into a structure from the Materials Project or the Crystallography Open Database and relaxing it with the learned potential PET-OMat"}, "ground_state": {"method": "r²SCAN", "program": "dft", "energy_above_hull_meV_per_atom": 0, "magnetic_order": "none"}, "notes_on_the_results": {"notes": ["By Löwdin's projections in the DFT code, Ir's d orbitals hold 7.93 electrons, and dxy + dx²−y² − (dxz + dyz)/2 − dz² is −0.25, with z along the axis of Vzz. These counts move charge from anions to cations, so they compare only between sites with like neighbours, and to about 0.03 electron. A positive imbalance makes Vzz more positive, but uneven p orbitals, which aren't counted, often outweigh it.", "The gradient at Ir is less sure than the known error says.", "At La, B and N, a coarser mesh of k-points may change the gradient by up to a quarter, or by 0.04 × 10²¹ V/m² where it is small."]}, "run_times": {"this_property": ["r²SCAN single point with electric field gradients (6 atoms, 5,400 k-points): 16 s on 4 vCPUs (Intel Xeon).", "r²SCAN single point with electric field gradients on a coarser k-mesh as a check (6 atoms, 3,087 k-points): 35 s on 4 vCPUs (Intel Xeon).", "r²SCAN single point (6 atoms, 1,125 k-points): 10 s on 4 vCPUs (AMD EPYC).", "Together these used 4.1 vCPU-minutes."]}}